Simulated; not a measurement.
{"series": "Competing phases: rutile TiO₂ with n times 1 B for Ti and 1 interstitial H, in the lowest arrangement found, stress-free", "what_changes": "the share", "about": "These values are gathered from the members' own records, and the series may have further members that aren't given here. A pair of members is compared in the methods that have both. The methods disagree on it if two put it in opposite orders, each by more than any stated margin, and it's otherwise too close to tell if one is within that margin. Signs are counted likewise. A percentage is null where the mean size is within the margin. Agreement between methods doesn't show that they're right.", "quantities": [{"quantity": "the anatase phase's energy over the rutile one's, in meV per formula unit", "methods_and_checks": [{"for": ["n = 0"], "about": "DFT in VASP at 0 K, in small ordered cells, from structures that the learned potential PET-MAD proposed. Each functional has its own relaxations, but for HSE06, which is on the r²SCAN+rVV10 structures. Of the checks against measurements that bear on such cells, r²SCAN+rVV10 passed none and missed 1, as the members' records say. Every method here puts undoped anatase, brookite and α-PbO₂-type TiO₂ below rutile, though all three are measured to lie above it."}, {"for": ["n = 1 in 16 formula units, Ti₁₅BHO₃₂", "n = 1 in 8 formula units, Ti₇BHO₁₆"], "about": "DFT in VASP at 0 K, in small ordered cells, from structures that the learned potential PET-MAD proposed. Each functional has its own relaxations, but for HSE06, which is on the r²SCAN+rVV10 structures. Of the checks against measurements that bear on such cells, r²SCAN+rVV10 passed none and missed 1, as the members' records say. A doped cell is one arrangement in one shape of cell, either of which can decide the sign of a change. Every method here puts undoped anatase, brookite and α-PbO₂-type TiO₂ below rutile, though all three are measured to lie above it."}], "members": [{"member": "n = 0", "r²SCAN+rVV10": -4.3, "PBEsol": -62.8, "LDA": -34.6, "HSE06": -91.3}, {"member": "n = 1 in 16 formula units, Ti₁₅BHO₃₂", "r²SCAN+rVV10": 19.3, "PBEsol": -36.9, "LDA": -11.3, "HSE06": -61.5}, {"member": "n = 1 in 8 formula units, Ti₇BHO₁₆", "r²SCAN+rVV10": 38.0, "PBEsol": -13.5, "LDA": 11.6, "HSE06": -33.8}], "agreement": {"margin": 1.5, "all methods": {"on_each_member's_sign": {"agree": 1, "disagree": 2}, "on_each_pair's_order": {"agree": 3, "disagree": 0}}, "PBEsol against r²SCAN+rVV10": {"on_each_member's_sign": {"agree": 1, "disagree": 2}, "on_each_pair's_order": {"agree": 3, "disagree": 0}, "mean_difference": -55.4, "mean_absolute_difference_as_percent_of_the_mean_size": 269.8, "mean_absolute_difference_in_changes_between_members_as_percent_of_their_mean_size": 16.5}, "LDA against r²SCAN+rVV10": {"on_each_member's_sign": {"agree": 2, "disagree": 1}, "on_each_pair's_order": {"agree": 3, "disagree": 0}, "mean_difference": -29.1, "mean_absolute_difference_as_percent_of_the_mean_size": 141.7, "mean_absolute_difference_in_changes_between_members_as_percent_of_their_mean_size": 9.9}, "HSE06 against r²SCAN+rVV10": {"on_each_member's_sign": {"agree": 1, "disagree": 2}, "on_each_pair's_order": {"agree": 3, "disagree": 0}, "mean_difference": -79.9, "mean_absolute_difference_as_percent_of_the_mean_size": 389.0, "mean_absolute_difference_in_changes_between_members_as_percent_of_their_mean_size": 35.9}}}]}